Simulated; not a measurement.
{"formula": "NaBrO3", "space_group": "P2_13", "property": "relaxed structure and ground state", "method": {"name": "PBEsol", "program": "dft", "in_general": "The crystal is relaxed with density functional theory in a plane-wave PAW code, using PBEsol, a GGA functional, with spin. DFT starts from a learned potential's guess (PET-MAD or PET-OMat) where that lies near the starting structure, and from the starting structure too where the guess goes far. A few collinear magnetic orders are tried wherever a moment survives, and the relaxation keeps the starting symmetry unless such an order lowers it. All this is at 0 K, for perfectly ordered crystals, without zero-point energy, spin–orbit coupling, a Hubbard U or long-range dispersion forces."}, "structure": {"cell": {"a": 6.681}, "sites": [["Na", "4a", 0.0779, 0.0779, 0.0779], ["Br", "4a", 0.4037, 0.4037, 0.4037], ["O", "12b", 0.009, 0.2161, 0.403]], "relaxed_in": "PBEsol", "starting_structure": "a measured one from the Crystallography Open Database", "before_relaxation": {"space_group": "P2_13", "cell": {"a": 6.707}, "sites": [["Na", "4a", 0.0775, 0.0775, 0.0775], ["Br", "4a", 0.4067, 0.4067, 0.4067], ["O", "12b", 0.0085, 0.2118, 0.4036]]}}, "values": {"volume_Å3_per_atom": 14.91, "density_g_per_cm3": 3.36, "formation_energy_eV_per_atom": -0.64, "band_gap_eV": 4.55, "least_direct_gap_eV": 4.55, "magnetic_order": "none"}, "measured": ["Measured at an unlisted temperature: a = 6.707 Å (Abrahams and Bernstein, Acta Crystallographica B 33, 3601, 1977; COD 2106225). The relaxed volume is 1.2% smaller. In the measured cell, the relaxed fractional coordinates put every atom within 0.04 Å of its measured place."], "notes_on_the_results": {"notes": ["Relaxed NaBrO₃: space group P2_13, 20 atoms in the primitive cell, 14.91 Å³ per atom, 3.36 g/cm³", "Neighbours: Na has 6 O (3 at 2.40 and 3 at 2.49 Å) [NaO₆ octahedron, angles 81 to 106°]. Br has 3 O at 1.67 Å [BrO₃ trigonal pyramid]. O has 1 Br at 1.67 Å and 2 Na at 2.40 and 2.49 Å.", "Formation energy: −0.640 eV per atom, from bcc Na (space group Im-3m), solid Br₂ (space group Cmce) and O₂ molecules.", "Magnetism: no moments survive from a start with parallel spins.", "Band gap (PBEsol): 4.55 eV, direct, at a point near k = (0.4, 0, 0). The valence bands are as high at a point near k = (0.37, 0.03, 0.23), to within 0.01 eV. Here k is in the reciprocal axes of the conventional cell."]}, "run_times": {"this_calculation": ["PBEsol single point, 2 runs (20 atoms): 5 s (128 k-points) and 10 s (32 k-points, spin-polarised) on 4 vCPUs (AMD EPYC).", "PBEsol relaxation (20 atoms, 32 k-points, 5 steps): 20 s on 4 vCPUs (AMD EPYC).", "PBEsol single point with band energies, 2 runs (20 atoms, 32 k-points): 13 s (bands at 33 k-points) and 19 s (bands at 28 k-points) on 4 vCPUs (AMD EPYC).", "Together these used 4.5 vCPU-minutes."]}}